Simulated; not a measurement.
{"formula": "Ba3P4", "space_group": "Fdd2", "property": "quasiparticle band gap", "method": {"name": "G₀W₀ from r²SCAN, without phonons or spin–orbit coupling, but for the values that name the coupling", "program": "dft", "known_error": "In our tests on 44 semiconductors without heavy atoms, none an oxide, G₀W₀ from r²SCAN missed the measured band gap by 0.15 eV on average, and was more often too wide."}, "notes": ["For the gap with spin–orbit coupling, each band edge is moved as the coupling moves it in r²SCAN.", "The DFT code gives the quasiparticle levels, and our own scripts extrapolate them in plane waves and k-points and interpolate them onto a denser mesh of k-points."], "structure": {"cell": {"a": 14.838, "b": 18.179, "c": 6.19}, "sites": [["Ba", "8a", 0, 0, 0], ["Ba", "16b", 0.0055, 0.1692, 0.4922], ["P", "16b", 0.0778, 0.4968, 0.0068], ["P", "16b", 0.097, 0.1729, 0.98]], "relaxed_in": "r²SCAN+rVV10", "starting_structure": "a measured one from the Crystallography Open Database"}, "values": {"band_gap_eV": 1.29, "gap_type": "direct", "valence_top_at": "Γ", "conduction_bottom_at": "Γ", "least_direct_gap_eV": 1.29, "numerical_error_eV": 0.05, "quasiparticle_weight_at_valence_top": 0.75, "quasiparticle_weight_at_conduction_bottom": 0.76, "gap_between_the_same_states_in_r²SCAN_eV": 0.67, "gap_between_the_same_states_with_bare_exchange_eV": 5.8, "band_gap_with_spin_orbit_eV": 1.29, "least_direct_gap_with_spin_orbit_eV": 1.29}, "ground_state": {"method": "r²SCAN+rVV10", "program": "dft", "energy_above_hull_meV_per_atom": 0, "band_gap_eV": 0.65, "magnetic_order": "none"}, "notes_on_the_results": {"notes": ["G₀W₀ starts from r²SCAN without rVV10, whose gap on this structure is 0.67 eV.", "On 45 k-points, with the screening and the empty bands cut off at 100 eV, G₀W₀'s gap is an unconverged 1.22 eV. Extrapolating the mesh, from 24 and 45 points, changes that by 0.00 eV. Extrapolating the basis, by runs with harder PAW files and cutoffs of up to 260 eV on a coarser mesh, and by a remainder that is fitted to higher cutoffs in small cells, changes it by +0.07 eV. The numerical error is about ±0.05 eV, mostly from the basis.", "Spin–orbit coupling changes r²SCAN's gap by under 0.02 eV."]}, "run_times": {"this_property": ["G₀W₀@r²SCAN quasiparticle energies with their ground state, 2 runs (14 atoms): 59 s (3 k-points, 2,059 bands, 165 eV screening cutoff) and 74 s (24 k-points, 998 bands, 100 eV screening cutoff) on 16 vCPUs (AMD EPYC).", "G₀W₀@r²SCAN quasiparticle energies with their ground state, 2 runs (14 atoms): 1.8 min (45 k-points, 998 bands, 100 eV screening cutoff) and 2.3 min (3 k-points, 4,024 bands, 260 eV screening cutoff) on 60 vCPUs (Intel Xeon).", "G₀W₀@r²SCAN quasiparticle energies with their ground state, 2 runs (14 atoms, 3 k-points): 33 s (998 bands, 100 eV screening cutoff) and 52 s (1,070 bands, 105 eV screening cutoff) on 4 vCPUs (AMD EPYC).", "r²SCAN+rVV10 single point with band energies (14 atoms, 75 k-points, bands at 16 k-points): 8 s on 16 vCPUs (AMD EPYC).", "r²SCAN single point, 2 runs (14 atoms): 12 s (24 k-points) and 24 s (96 k-points) on 4 vCPUs (AMD EPYC).", "r²SCAN single point with band energies (14 atoms, 75 k-points, bands at 88 k-points): 23 s on 16 vCPUs (AMD EPYC).", "r²SCAN single point with band energies (14 atoms, 75 k-points, bands at 4 k-points): 16 s on 4 vCPUs (AMD EPYC).", "r²SCAN+SOC single point with band energies (14 atoms, 45 k-points, with a search for the band edges over many further k-points): 39 s on 16 vCPUs (AMD EPYC).", "Together these used 5.2 vCPU-hours."]}}